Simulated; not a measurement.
{"formula": "Fe2Te4O11", "space_group": "P2_1/c", "property": "magnetic ground state among collinear orders", "method": {"name": "r²SCAN+U (U = 2.5 eV on Fe)", "program": "dft", "known_error": "On oxides and halides with a U in our tests, it told rightly whether a magnet has a net moment or is an antiferromagnet in 158 of 184, missed measured ordered moments by 0.3 μB on average, and gave an order to 10 of 11 that really have none. Its competing phases and elements may have used one too. Put on one zero, their energies agreed within 0.13 meV per atom in nine of ten, but about one magnetic run in fifty ended in another state."}, "notes": ["The moments are spins alone, and a site's is that within a sphere whose radius is about 0.4 of its atom's shortest bond.", "A label such as Fe1 counts that element's sites, in the structure's order.", "The values with spin–orbit coupling rest on a further run, with no atom moved and the spins started along c. All the others leave it out.", "In our tests on oxides, the gap in r²SCAN with a U missed measured ones by 0.5 eV on average, and was about as often too wide as too narrow."], "caution": "Some of these results are doubtful; see the notes after them.", "values": {"magnetic_order": "antiferromagnetic", "kind_of_order_is_decided_in_this_method": true, "net_moment_μB_per_formula_unit": 0.0, "site_moments_μB": {"Fe1": [3.86, -3.86], "Fe2": [3.96, -3.96], "O1": [0.14, -0.14], "O2": [0.07, -0.07], "O3": [0.04, -0.04], "O4": [0.08, -0.08], "O5": [0.09, -0.09], "O6": [0.09, -0.09], "O7": [0.09, -0.09], "O8": [0.04, -0.04], "O9": [0.07, -0.07], "O10": [0.09, -0.09]}, "with_spin_orbit": {"sizes_of_spin_moments_μB": {"Fe": {"from": 3.85, "to": 3.96}}}, "without_it_on_the_same_k_points": {"sizes_of_spin_moments_μB": {"Fe": {"from": 3.86, "to": 3.96}}}, "list_of_orders": [{"order": "the ground state's order (spins opposed in all of the Fe1–Fe2 pairs at 3.42 Å, none of the Fe1–Fe1 pairs at 4.61 Å and all of the Fe2–Fe2 pairs at 5.71 Å)", "energy_meV_per_magnetic_atom": -17.5}, {"order": "spins opposed in all of the Fe1–Fe2 pairs at 3.42 Å, none of the Fe1–Fe1 pairs at 4.61 Å and none of the Fe2–Fe2 pairs at 5.71 Å", "energy_meV_per_magnetic_atom": -16.6}, {"order": "spins opposed in all of the Fe1–Fe2 pairs at 3.42 Å, half of the Fe1–Fe1 pairs at 4.61 Å and half of the Fe2–Fe2 pairs at 5.71 Å", "energy_meV_per_magnetic_atom": -16.1}, {"order": "parallel spins", "energy_meV_per_magnetic_atom": 0}]}, "structure": {"cell": {"a": 11.861, "b": 6.981, "c": 14.198, "beta": 123.17}, "sites": [["Fe", "4e", 0.1143, 0.2462, 0.3714], ["Fe", "4e", 0.285, 0.5451, 0.5986], ["Te", "4e", 0.0025, 0.2409, 0.523], ["Te", "4e", 0.2284, 0.7005, 0.3364], ["Te", "4e", 0.3753, 0.2048, 0.3653], ["Te", "4e", 0.3991, 0.1018, 0.6469], ["O", "4e", 0.0451, 0.7437, 0.2721], ["O", "4e", 0.0701, 0.0625, 0.4607], ["O", "4e", 0.0947, 0.0804, 0.9734], ["O", "4e", 0.164, 0.7231, 0.6134], ["O", "4e", 0.2063, 0.0756, 0.8228], ["O", "4e", 0.2431, 0.0653, 0.3722], ["O", "4e", 0.278, 0.7094, 0.4853], ["O", "4e", 0.2933, 0.1791, 0.2071], ["O", "4e", 0.3653, 0.1732, 0.0632], ["O", "4e", 0.4553, 0.6767, 0.7096], ["O", "4e", 0.4744, 0.5374, 0.8951]], "relaxed_in": "r²SCAN+U (U = 2.5 eV on Fe)", "starting_structure": "a measured one from the Crystallography Open Database"}, "ground_state": {"method": "r²SCAN+U", "program": "dft", "energy_above_hull_meV_per_atom": 0}, "notes_on_the_results": {"notes": ["By their coarse meshes of k-points, the list's energies can be several meV off.", "Spins are opposed in all of the Fe1–Fe2 pairs at 3.42 Å and in none of the Fe1–Fe1 pairs at 4.60 Å. The spins form (102) layers 1.2 to 1.5 Å apart, three up and three down.", "This is the lowest state found from 54 collinear starts. The list's distances and energies, per Fe, are from rougher runs with fewer k-points, on the structure relaxed from parallel spins. With the two compared states relaxed and with the full k-points, this state lies 18.1 meV per Fe below parallel spins. The list leaves out further states, from −15.3 up."]}}